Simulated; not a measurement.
{"formula": "Ba2In4Sn3Ge", "space_group": "P-4m2", "property": "Bader charges", "method": {"name": "r²SCAN, with Bader's analysis of the density", "program": "our DFT code", "known_error": "In our tests on over 100 crystals, our DFT code's and VASP's mean charges of an element differed by 0.01 e in the median, and by about 0.3 e at most, in perchlorates, where our DFT code's match a calculation with all the electrons."}, "notes": ["Sites are numbered by element in the order of the structure's list, and are given only where an element's atoms differ by 0.05 e or more.", "A Bader charge is not an oxidation state: in a salt it's usually smaller, and in an alloy it also counts how the atoms share the space.", "Our own script averages the atoms' charges, and gives any maximum of the density on a bond between two like atoms of a non-metal or metalloid to those atoms.", "Electrons between the atoms, as in an electride, count as an atom's unless the density has a maximum there.", "The values leave out spin–orbit coupling.", "The remaining notes are on the crystal's structure and ground state.", "r²SCAN puts grey tin, the reference for Sn, about 0.1 eV per atom too far below white tin, the metal (against the real difference in Mehl et al., arXiv:2010.07168). So a metal's formation energy can be about 0.1 eV too high for each Sn atom, as our fit to measured intermetallics also finds, with a wide scatter. That changes its energy above the hull only where elemental Sn is a competing phase."], "structure": {"cell": {"a": 5.286, "c": 10.95}, "sites": [["Ba", "2g", 0, 0.5, 0.2618], ["In", "1a", 0, 0, 0], ["In", "1b", 0.5, 0.5, 0], ["In", "2g", 0, 0.5, 0.6105], ["Sn", "1c", 0.5, 0.5, 0.5], ["Sn", "2g", 0, 0.5, 0.8721], ["Ge", "1d", 0, 0, 0.5]], "relaxed_in": "r²SCAN", "starting_structure": "a calculated one from the Alexandria database"}, "values": {"mean_charges_e": {"Ba": 1.32, "In": -0.04, "Sn": -0.58, "Ge": -0.73}, "charges_of_unlike_sites_e": {"In1": -0.09, "In2": -0.09, "In3": 0.01, "Sn1": -0.54, "Sn2": -0.6}, "mean_basin_volumes_Å3": {"Ba": 30.4, "In": 28.2, "Sn": 34.1, "Ge": 30.1}}, "ground_state": {"method": "r²SCAN", "program": "our DFT code", "energy_above_hull_meV_per_atom": 42, "magnetic_order": "none"}, "run_times": {"this_property": ["Our DFT code, r²SCAN single point with Bader charges (10 atoms, 294 k-points): 37 s on 4 vCPUs (AMD EPYC)."]}}